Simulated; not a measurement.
{"compound": "Ru(C7H4BrO2)(acac)2", "formula": "C17H18BrO6Ru", "g_per_mol": 499.3, "ligands_with_charges_guessed_from_their_bond_lengths": {"C7H4BrO2": "O=c1ccc(Br)ccc1[O-], bound by 2 O", "acac": "CC(=O)C=C(C)[O-], bound by 2 O"}, "crystal": "The start is a measured structure (at 173 K, Yoshida et al., 2018, doi:10.1021/acs.jpcb.8b07653; COD 1554049). As it's used here, it's in P2_1 and is made of molecules, with 2 C17H18BrO6Ru in a primitive cell.", "method": "Plane-wave PAW DFT in VASP 6.6.1, at 520 eV, without spin–orbit coupling. rev-vdW-DF2 relaxed the crystal, with its cell and in its starting symmetry unless a mode at Γ proved clearly unstable, and the free molecule. r²SCAN-D4, r²SCAN+rVV10 and, in all but the dearest crystals, PBE0-D4 are single points on those structures. The compound is taken to stay this crystal and to evaporate whole: melting, other crystal forms, the loss of a ligand and decomposition weren't calculated, so a value doesn't show that it can be sublimed. Each molecule is in a cube that keeps it over 9 Å from its images, with a dipole correction. The crystal's k-mesh is 2×2×2 for its energies, in a primitive cell of 7.8×8.3×14.1 Å. PBE0's exact exchange is cut off at 7 Å in both phases. No larger or smaller molecule was tried in the vapour. Its vibrations weren't calculated, so it has no vapour pressure, and the crystal's stability is untested.", "known_errors": ["In a check against measurements, rev-vdW-DF2 met our marks for enthalpies and temperatures, but missed our mark for changes between like compounds. They're mostly halides, carbonyls, cyclopentadienyls and β-diketonates, with no amide or alkoxide. Some vibrations, single points and gases' shapes were redone after its first scores.", "On 69 measured crystals the enthalpy's mean error was 13% in rev-vdW-DF2, 13% in r²SCAN-D4, 19% in r²SCAN+rVV10 and 11% in PBE0-D4, with biases of +8%, +3%, +17% and +3%. Part of that is the measurements', as two of one compound differ by 13% on average, in the 39 that have several. In rev-vdW-DF2 the change between 92 like pairs was off by 14 kJ/mol (81% of its mean size), with the right sign in 40 of the 53 changes of 10 kJ/mol or more.", "On 29, the kelvins at which a measured pressure is reached were off by 8%, 12%, 8% and 12%, in that order of methods, and the pressures by a mean 1.0, 1.6, 1.0 and 1.7 powers of ten. For the 16 metal-organics, hypothetical packings included, log10 of the calculated pressure over the measured one averaged +1.2, +1.9, +0.1 and +2.4, and 9 M(acac)3's entropies of sublimation were 12 to 20% too high, which r²SCAN+rVV10's high enthalpies offset.", "Hypothetical packings were off by 24% in 25 enthalpies and 15% in 6 temperatures, in rev-vdW-DF2. The worst temperature, ZrBr4's, was off by -44%.", "A second DFT program, our DFT code, repeated 44 early crystals' static energies on the same structures. It differed by a mean 1.5% in r²SCAN+rVV10, but was always lower in rev-vdW-DF2: by 4 to 7% for compounds with carbon, and by up to 18% for halides.", "In small crystals, 680 eV (six tested) or finer grids (five) moved the static energies by 0.6% at most. Another 3 Å on the least vacuum and the mesh's least repeat (eleven) moved them by up to 0.3%, or 2% in SbI3. A larger cell for the vibrations moved six crystals' entropies by up to 1.6%, and their lowest optical modes by up to 7%, but in 39 whose first cell had forces of over 0.04 eV/Å it moved the entropy by up to 6%, and in 17 of those a low mode by 10 to 58%. ", "For a random 30 early molecules of over 35 atoms, a longer search of the gas's shapes, from another seed, gained at most 0.6 kJ/mol (0.3% of the static energy). "], "spin": {"net_unpaired_electrons": "1", "about": "The lowest that was found in r²SCAN, for the molecule in its starting shape. It's held in both phases, with the crystal's molecules parallel.", "others_in_kJ_per_mol_above_it": {"3": 164}}, "sublimation": [{"change": "Ru(C7H4BrO2)(acac)2, crystal → Ru(C7H4BrO2)(acac)2, gas", "static_energy_kJ_per_mol": {"rev-vdW-DF2": 164.7, "r²SCAN-D4": 156.5, "r²SCAN+rVV10": 173.2, "PBE0-D4": 158.5, "range": "16.7 kJ/mol, 10% of their mean size"}, "enthalpy_at_298_K_kJ_per_mol_guessed_as_2RT_less": {"rev-vdW-DF2": 159.7, "r²SCAN-D4": 151.6, "r²SCAN+rVV10": 168.2, "PBE0-D4": 153.5, "range": "16.6 kJ/mol, 10% of their mean size"}}], "parts_of_the_first_static_energy_kJ_per_mol": {"parting_the_rigid_molecules_in_rev-vdW-DF2": 171.9, "their_relaxing_in_the_gas_in_rev-vdW-DF2": -7.2, "the_D4_term_of_r²SCAN-D4": 93.1, "the_D4_term_of_PBE0-D4": 160.6}, "in_rev-vdW-DF2": {"mean_bonds_Å": {"measured": {"Ru–O": 2.015}, "relaxed_crystal": {"Ru–O": 2.007}, "gas": {"Ru–O": 2.003}}, "crystal": {"density_g_per_cm3": 1.84, "short_contacts_between_molecules_Å": {"O···H": 2.35, "C···C": 3.24, "O···C": 3.03, "Ru···C": 4.19}, "space_group": "P2_1", "hall_symbol": "P 2yb", "cell_Å_and_degrees": [8.331, 7.789, 14.104, 90.0, 99.978, 90.0], "fractional_sites": "Ru 0.8359 0.1224 0.2093; Br 0.3144 0.3789 0.4971; O 0.9742 0.0732 0.3397; O 0.9036 0.8751 0.1916; O 0.7878 0.3610 0.2439; O 0.6397 0.0257 0.2544; O 0.6954 0.1552 0.0817; O 0.0376 0.2006 0.1619; C 0.1877 0.7151 0.4763; C 0.1349 0.5276 0.3285; C 0.1122 0.8683 0.4439; C 0.0483 0.6360 0.2595; C 0.5241 0.2991 0.2811; C 0.9001 0.2896 0.0061; C 0.1984 0.5635 0.4246; C 0.0282 0.9161 0.3520; C 0.9946 0.8061 0.2670; C 0.6518 0.4087 0.2697; C 0.5224 0.1184 0.2752; C 0.7401 0.2378 0.0105; C 0.0391 0.2634 0.0769; C 0.6422 0.5961 0.2926; C 0.3767 0.0246 0.2982; C 0.6047 0.2715 0.9274; C 0.2058 0.3055 0.0562; H 0.2445 0.7131 0.5522; H 0.1508 0.3966 0.3035; H 0.1180 0.9716 0.4972; H 0.0075 0.5792 0.1885; H 0.4184 0.3584 0.3038; H 0.9210 0.3477 0.9388; H 0.7377 0.6287 0.3545; H 0.5229 0.6291 0.3108; H 0.6652 0.6771 0.2325; H 0.3978 0.8855 0.3002; H 0.2681 0.0558 0.2441; H 0.3497 0.0669 0.3682; H 0.5192 0.1625 0.9184; H 0.6514 0.2933 0.8602; H 0.5346 0.3864 0.9416; H 0.2653 0.4015 0.1082; H 0.2831 0.1896 0.0665; H 0.2011 0.3530 0.9826"}, "gas": {"Ru(C7H4BrO2)(acac)2": {"search": "The learned potential OrbMol-v2 relaxed 16 shaken starts, with any groups turned, and no other isomer tried. DFT relaxed the shape that it has in the crystal's start, and the potential's lowest. They ended within 0.3 kJ/mol.", "ligand_atoms_at_bonding_distance": "Ru has 6 O", "dipole_D_in_r²SCAN": 3.53, "structure_Å": "Ru 1.043 0.800 -0.742; Br -4.320 -3.314 3.075; O -0.551 -0.403 -1.096; O 0.475 0.344 1.150; O 1.454 1.174 -2.647; O 2.260 -0.783 -0.672; O 2.592 1.930 -0.233; O -0.219 2.348 -0.780; C -3.037 -2.381 0.737; C -2.106 -1.565 2.924; C -2.223 -1.758 -0.199; C -1.051 -0.754 2.529; C 3.289 -0.362 -2.793; C 1.483 4.023 -0.605; C -2.991 -2.295 2.129; C -1.132 -0.875 -0.032; C -0.567 -0.429 1.242; C 2.452 0.648 -3.285; C 3.153 -1.039 -1.566; C 2.595 3.225 -0.308; C 0.160 3.580 -0.792; C 2.646 1.191 -4.675; C 4.070 -2.183 -1.225; C 3.929 3.853 -0.005; C -0.951 4.576 -0.995; H -3.821 -3.020 0.323; H -2.258 -1.643 4.003; H -2.446 -1.963 -1.250; H -0.477 -0.280 3.331; H 4.083 -0.706 -3.456; H 1.645 5.101 -0.622; H 1.750 0.982 -5.280; H 3.523 0.755 -5.170; H 2.758 2.286 -4.632; H 4.810 -2.368 -2.013; H 3.477 -3.096 -1.064; H 4.591 -1.964 -0.280; H 4.228 3.604 1.025; H 3.905 4.944 -0.118; H 4.696 3.433 -0.674; H -1.703 4.457 -0.199; H -0.585 5.610 -0.994; H -1.457 4.369 -1.950"}}}, "run_times": ["r²SCAN single point on a molecule, to choose its spin, in VASP, 2 runs (43 atoms): 133 to 1,049 s each on 16 vCPUs (AMD EPYC).", "rev-vdW-DF2 relaxation of a crystal and its cell in VASP (86 atoms): 1,109 s on 16 vCPUs (AMD EPYC).", "single points on a crystal, up to r²SCAN+rVV10, in VASP (86 atoms): 1,014 s on 16 vCPUs (Intel Xeon).", "single points on a crystal, up to PBE0, in VASP (86 atoms): 7,478 s on 16 vCPUs (Intel Xeon).", "rev-vdW-DF2 single point on a molecule in its crystal's shape, in VASP (43 atoms): 1,688 s on 16 vCPUs (AMD EPYC).", "a search of a molecule's shapes, with the learned potential OrbMol-v2 (43 atoms): 50 s on 8 vCPUs (AMD EPYC).", "rev-vdW-DF2 relaxation of a molecule in VASP, 2 runs (43 atoms): 1,376 to 7,832 s each on 16 vCPUs (AMD EPYC).", "single points on a molecule, up to r²SCAN+rVV10, in VASP (43 atoms): 2,270 s on 16 vCPUs (AMD EPYC).", "single points on a molecule, up to PBE0, in VASP (43 atoms): 2,435 s on 16 vCPUs (Intel Xeon)."]}